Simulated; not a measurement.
{"formula": "BN", "space_group": "P6_3/mmc", "property": "point defect", "of": {"defect": "Rh on B's site"}, "method": {"name": "HSE06 supercell at one k-point, with the atoms relaxed from where r²SCAN+rVV10 left them after a search in PBEsol, and corrected for its size", "program": "VASP 6.6.1, with our DFT code for the band gap and the permittivities, and pydefect 0.10.1 for the correction", "known_error": "Twelve levels of V to Ni in five semiconductors, none an oxide or halide, lay 0.2 eV too near the valence band on average and up to 0.75; those tests had no relaxation in the hybrid and no 4d or 5d guest. This method failed a later check on impurities of many sorts, though it would have passed without the cases in Ge. It missed 11 of 52 measured levels, and we allowed at most a fifth. With each missed one put at a band edge, it was off by 17% of the gap on average, and a guess of mid-gap by 24%. That leaves out 54 more, which it hadn't settled or hadn't been run for. Of the 33 in hosts other than Ge it missed 2, and was off by 9%, against that guess's 24%."}, "notes": ["Charges from +2 to −4 were calculated, in a supercell of 96 atoms whose images lie 9.9 Å apart. There, at one mean-value k-point, away from Γ, VASP relaxed 18 defect structures with PBEsol, and then, with r²SCAN+rVV10, the best at each charge that the defect held. A relaxation stops, often at its first step in the second functional, once it is predicted to gain under 4 meV more in the first or 8 meV in the second, and that gain is counted. One that runs out of steps may have up to 50 meV left. The size correction (after Kumagai and Oba) uses a static permittivity of 3.2 to 6.3 by axis.", "Each charge's spin was chosen at a k-point that splits degenerate levels, and in PBEsol unless another came close there, so a higher one may be the true one. An electron that might trap itself beside it wasn't sought. Only the nearest neighbours are listed, so longer bonds may be left out.", "The remaining notes are on the crystal's structure and ground state.", "The gap in r²SCAN+rVV10 is typically 20 to 30% too narrow, by our tests."], "caution": "Some of these results are doubtful; see the notes after them.", "values": {"stable_charges": null, "transition_levels": null}, "structure": {"cell": {"a": 2.501, "c": 6.526}, "sites": [["B", "2c", "1/3", "2/3", 0.25], ["N", "2d", "1/3", "2/3", 0.75]], "relaxed_in": "r²SCAN+rVV10", "starting_structure": "a measured one from the Crystallography Open Database"}, "ground_state": {"method": "r²SCAN+rVV10", "program": "our DFT code", "energy_above_hull_meV_per_atom": 0, "magnetic_order": "none"}, "notes_on_the_results": {"notes": ["The defect's levels aren't settled, since at a charge of 0 the whole cell rearranged. Started from the same rearrangement, the perfect supercell gains nothing that matters in PBEsol, so the rearrangement is the defect's own, and reaches too far for this cell. The study goes on without counting those runs of the defect, so none of the numbers below is settled. That leaves no calculated state at a charge of 0, though one there may be stable. It may lie far lower, so any formation energy below may be far too high, and any charge beyond those that were calculated is a guess.", "VASP then relaxed the perfect cell and seven of the defect's structures in HSE06, on the same lattice but without dispersion forces. The perfect cell's atoms hardly moved. The valence-band top is the perfect cell's highest level, moved by r²SCAN's step from its k-point to the true top, and the gap of 5.5 eV is HSE06's by our DFT code.", "As the Fermi level rises through the gap, the defect's charge goes from +1 to −1, then −2, then −3. (+1/−1) isn't settled: at a charge of 0, a state that holds its hole may be missing. Whatever that state's energy, the charges +1 and −1 cross 2.48 eV above the valence-band top and 3.04 eV below the conduction-band bottom, so the acceptor level is at least that deep. The charge of +1 may not be stable at all, since the state at a charge of 0 may lie lower. (−1/−2) lies 4.79 eV above the valence-band top and 0.73 eV below the conduction-band bottom. (−2/−3) lies 5.30 eV above the valence-band top and 0.22 eV below the conduction-band bottom.", "Counting from the valence-band top, the study from r²SCAN+rVV10's energies, in the same gap, has (+1/−1) unsettled at 2.56 eV; (−1/−2) at 4.78 eV; (−2/−3) at 5.29 eV.", "At a charge of −1, with one unpaired electron and 64% of the atoms' spin on one Rh, it has 4 N at 1.97 to 2.23 Å and 1 B at 2.23 Å, where B had 3 N at 1.44 Å, and lies 1.4 Å off the site. At a charge of +1, with one unpaired electron and 60% of the atoms' spin on one Rh, it has 4 N at 1.85 to 2.24 Å, where B had 3 N at 1.44 Å, and lies 1.2 Å off the site. At a charge of −2, it has 4 N at 1.97 to 2.16 Å and 2 B at 2.21 to 2.25 Å, where B had 3 N at 1.44 Å, and lies 1.3 Å off the site. At a charge of −3, with one unpaired electron and 63% of the atoms' spin on one Rh, it has 4 N at 2.08 to 2.20 Å and 3 B at 2.16 to 2.24 Å, where B had 3 N at 1.44 Å, and lies 1.0 Å off the site, and one N atom has moved 0.9 Å off its site.", "The defect's own relaxation in HSE06 gained 0.07 eV at +2, 0.06 eV at +1, 0.03 eV at −1, 0.03 eV at −2, 0.02 eV at −3 and 0.04 eV at −4.", "At a charge of −2 the defect can capture a hole from the valence-band top, which frees 4.79 eV. Its luminescence isn't settled, since its levels aren't, so these numbers are only for information. The atoms then move, by 4.9 amu^½ Å in mass-weighted distance, and give 0.85 eV to phonons, so the emission peaks at 3.95 eV. Of that relaxation, 0.12 eV is the correction for the cell's size, mostly for the ions' polarisation beyond it. The motion and its forces are only those within the cell. By the forces that set off that motion, the phonons' mean energy is 84 meV, and so the Huang–Rhys factor is 10. That makes the band 0.63 eV wide at half its height in the cold, and 0.65 eV at 300 K. The two states' parabolas cross 4.6 eV up, which is the classical barrier to capture without light. Any error in HSE06's gap passes into these energies.", "At a charge of 0 at least one starting structure didn't settle, or rearranged the whole cell, and is left out. Where Rh has a partly filled d or f shell, its levels are less sure, since its starting structures and spins come from semilocal functionals, and a hybrid too can misplace such a shell. That near the conduction-band bottom, and at so high a charge, (−2/−3) may not lie in the gap at all, given the error of the correction for the cell's size.", "These further numbers aren't settled. A state at a charge of 0 isn't counted, since the whole cell rearranged before the hybrid's own relaxation. If it is counted, then by HSE06's own states, at +2, +1, 0, −1, −2, −3 and −4, (+1/0) lies 0.82 eV above the valence-band top, and (0/−1) lies 1.38 eV below the conduction-band bottom.", "No functional gave this defect settled charges or levels, so there are none to compare.", "Across a series of dopants on B's site in this crystal, r²SCAN+rVV10, HSE06 and DD-RSH-CAM mostly agree on the trend of the levels that all three give as values. Among 12 dopants, 66 pairs of those levels have the same charges and lie at least 5% of the gap apart in some functional, and all three put 54 of these pairs in the same order. That leaves out any level that one of them doesn't settle, on which they may agree less. On whether a dopant can turn positive, negative, both or neither anywhere in the gap, they agree for 9 of the 9 whose stable charges all three give."]}, "run_times": {"this_property": ["Our DFT code, r²SCAN single point, 2 runs (4 atoms): 3 s (324 k-points) and 7 s (1,350 k-points) on 4 vCPUs.", "Our DFT code, r²SCAN single point with band energies, 4 runs (4 atoms): from 2 s (720 k-points, bands at 4 k-points) to 4 s (324 k-points, bands at 140 k-points) on 4 vCPUs, summing to 12 s.", "Our DFT code, HSE06 single point with band energies (4 atoms, 192 k-points, bands at 6 k-points): 12 s on 16 vCPUs (AMD EPYC).", "Our DFT code, r²SCAN DFPT Γ-point phonons, permittivity and Born charges with their ground state (4 atoms, 324 k-points, further k-points of its own for the field's response): 8 s on 4 vCPUs (Intel Xeon 6975P-C).", "pydefect, finite-size charge corrections, 30 runs: 2 to 3 s each on 4 vCPUs, summing to 84 s.", "Its runs, timed or not, include those on the perfect crystal, and the semilocal search for the defect's structures."]}}